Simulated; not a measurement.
{"formula": "SrLaIr2Ge4", "space_group": "Amm2", "property": "electric field gradients and quadrupole couplings", "method": {"name": "r²SCAN", "program": "dft", "known_error": "These runs use's own PAW data, which differ from the ground state's."}, "notes": ["The gradients are for atoms at rest. Vzz is the tensor's principal value of largest size. A coupling is the size of eQVzz/h, for the isotope's tabulated quadrupole moment Q (Stone, IAEA, INDC(NDS)-0833, 2021). A site's number counts its element's sites in the structure's order.", "Spin–orbit coupling is left out, which can move the gradients at and beside Ir. In our tests it moved some heavy elements' by next to nothing, and Bi's in Bi₂Se₃ by over half."], "caution": "Some of these results are doubtful; see the notes after them.", "values": {"sites": {"Sr": {"Vzz_1e21_V_per_m2": 2.06, "asymmetry": 0.02, "isotope": "87Sr", "quadrupole_coupling_size_MHz": 15.2, "highest_NQR_line_MHz": 2.53}, "La": {"Vzz_1e21_V_per_m2": 3.35, "asymmetry": 0.12, "isotope": "139La", "quadrupole_coupling_size_MHz": 16.7, "highest_NQR_line_MHz": 3.57}, "Ir1": {"Vzz_1e21_V_per_m2": 2.12, "asymmetry": 0.35, "Vzz_axis": "along c (towards a neighbouring Ge)", "isotope": "191Ir", "quadrupole_coupling_size_MHz": 41.8, "highest_NQR_line_MHz": 21.3}, "Ir2": {"Vzz_1e21_V_per_m2": -11.6, "asymmetry": 0.28, "Vzz_axis": "along c (towards a neighbouring Ge)", "isotope": "191Ir", "quadrupole_coupling_size_MHz": 229, "highest_NQR_line_MHz": 116}, "Ge1": {"Vzz_1e21_V_per_m2": -3.47, "asymmetry": 0.47, "isotope": "73Ge", "quadrupole_coupling_size_MHz": 16.4, "highest_NQR_line_MHz": 2.69}, "Ge2": {"Vzz_1e21_V_per_m2": 9.48, "asymmetry": 0.18, "isotope": "73Ge", "quadrupole_coupling_size_MHz": 45.0, "highest_NQR_line_MHz": 7.47}, "Ge3": {"Vzz_1e21_V_per_m2": 11.5, "asymmetry": 0.28, "isotope": "73Ge", "quadrupole_coupling_size_MHz": 54.6, "highest_NQR_line_MHz": 9.05}, "Ge4": {"Vzz_1e21_V_per_m2": -3.55, "asymmetry": 0.8, "isotope": "73Ge", "quadrupole_coupling_size_MHz": 16.8, "highest_NQR_line_MHz": 2.65}}}, "structure": {"cell": {"a": 4.359, "b": 4.468, "c": 17.302}, "sites": [["Sr", "2a", 0, 0, 0], ["La", "2b", 0.5, 0, 0.2152], ["Ir", "2a", 0, 0, 0.7866], ["Ir", "2b", 0.5, 0, 0.4247], ["Ge", "2a", 0, 0, 0.3546], ["Ge", "2a", 0, 0, 0.6481], ["Ge", "2b", 0.5, 0, 0.5654], ["Ge", "2b", 0.5, 0, 0.8563]], "relaxed_in": "r²SCAN", "starting_structure": "a calculated one from the Open Quantum Materials Database"}, "ground_state": {"method": "r²SCAN", "program": "dft", "energy_above_hull_meV_per_atom": 11, "magnetic_order": "none"}, "notes_on_the_results": {"notes": ["At Ir1, a coarser mesh of k-points changes the gradient by 15%.", "By Löwdin's projections in the DFT code, Ir1's d orbitals hold 8.08 electrons, and dxy + dx²−y² − (dxz + dyz)/2 − dz² is −0.04, with z along the axis of Vzz; Ir2's d orbitals hold 8.12 electrons, and dxy + dx²−y² − (dxz + dyz)/2 − dz² is 0.00, with z along the axis of Vzz. These counts move charge from anions to cations, so they compare only between sites with like neighbours, and to about 0.03 electron. A positive imbalance makes Vzz more positive, but uneven p orbitals, which aren't counted, often outweigh it.", "The gradient at Ir1 and Ir2 is less sure than the known error says.", "At Sr, La, Ge1, Ge2, Ge3 and Ge4, a coarser mesh of k-points may change the gradient by up to a quarter, or by 0.04 × 10²¹ V/m² where it is small.", "Where the asymmetry is near 1, Vzz's sign and axis say little."]}, "run_times": {"this_property": ["r²SCAN single point with electric field gradients (8 atoms, 2,376 k-points): 6.0 min on 4 vCPUs (Intel Xeon).", "r²SCAN single point with electric field gradients on a coarser k-mesh as a check (8 atoms, 1,188 k-points): 2.6 min on 4 vCPUs (Intel Xeon).", "r²SCAN single point (8 atoms, 512 k-points): 42 s on 4 vCPUs (AMD EPYC).", "Together these used 37 vCPU-minutes."]}}